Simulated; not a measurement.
{"formula": "KTlCu2F6", "space_group": "Fm-3m", "property": "magnetic ground state among collinear orders", "method": {"name": "r²SCAN", "program": "dft", "known_error": "On oxides and halides that come out as metals without a U in our tests, it told rightly whether a magnet has a net moment or is an antiferromagnet in 25 of 44, and gave moments to 32 of 38 that have no magnetic order. Its competing phases and elements may have used any of our builds. Put on one zero, their energies agreed within 0.13 meV per atom in nine of ten, but about one magnetic run in fifty ended in another state."}, "notes": ["The moments are spins alone, and a site's is that within a sphere whose radius is about 0.4 of its atom's shortest bond.", "The values with spin–orbit coupling rest on a further run, with no atom moved and the spins started along c. All the others leave it out.", "Without a U, r²SCAN can turn an insulating oxide or halide with moments into a metal.", "r²SCAN can give a metal moments that are too large, or that the real one lacks, and can choose the wrong order."], "caution": "Some of these results are doubtful; see the notes after them.", "values": {"magnetic_order": "ferromagnetic", "kind_of_order_is_decided_in_this_method": true, "net_moment_μB_per_formula_unit": 2.0, "magnetisation_T": 0.18, "site_moments_μB": {"Cu": 0.77, "F": 0.08}, "spin_polarisation_at_fermi_level_percent": -100, "whole_band_gap_of_the_insulating_spin_eV": 5.2, "with_spin_orbit": {"sizes_of_spin_moments_μB": {"Cu": 0.77}, "net_spin_moment_μB_per_formula_unit": 1.99}, "without_it_on_the_same_k_points": {"sizes_of_spin_moments_μB": {"Cu": 0.77}, "net_spin_moment_μB_per_formula_unit": 2.0}, "list_of_orders": [{"order": "parallel spins", "energy_meV_per_magnetic_atom": 0}, {"order": "spins opposed in 1/6 of the Cu–Cu pairs at 4.05 Å", "energy_meV_per_magnetic_atom": 10.8}, {"order": "spins opposed in 1/3 of the Cu–Cu pairs at 4.05 Å", "energy_meV_per_magnetic_atom": 39}, {"order": "spins opposed in half of the Cu–Cu pairs at 4.05 Å", "energy_meV_per_magnetic_atom": 39}, {"order": "spins opposed in all of the Cu–Cu pairs at 4.05 Å (0.5 μB on Cu)", "energy_meV_per_magnetic_atom": 146}]}, "structure": {"cell": {"a": 8.102}, "sites": [["K", "4a", 0, 0, 0], ["Tl", "4b", 0.5, 0.5, 0.5], ["Cu", "8c", 0.25, 0.25, 0.25], ["F", "24d", 0, 0.25, 0.25]], "relaxed_in": "r²SCAN", "starting_structure": "a calculated one, made by putting other elements into a structure from the Materials Project or the Crystallography Open Database and relaxing it with the learned potential PET-OMat"}, "ground_state": {"method": "r²SCAN", "program": "dft", "energy_above_hull_meV_per_atom": 31}, "notes_on_the_results": {"notes": ["By their coarse meshes of k-points, the list's energies can be several meV off.", "The polarisation is averaged over about 0.1 eV, and is negative since it favours the minority spin.", "The pairs that F bridges at over 140° are Cu–F–Cu at 4.05 Å (180°).", "This is the lowest state found from eight collinear starts. The list's distances and energies, per Cu, are from rougher runs with fewer k-points, on the structure relaxed from parallel spins. With the two compared states relaxed and with the full k-points, the best other state of short period (spins opposed in 1/3 of the pairs at 4.05 Å) lies 19.5 meV per Cu higher. An order that turns over less often, as with two layers up and two down, or unevenly, as with one spin in four, lies closer to parallel spins, at +13.4 meV per Cu with the full k-points, but isn't counted as the best other state. The list leaves out further states, from +93 up.", "The best other state, which lay at +39 meV per Cu in the rougher runs, has relaxed into a structure that differs from the ground state's by a strain of up to 1.7%. A start with parallel spins that is relaxed from there reaches no clearly lower form.", "The Cu ions lie on a symmetry axis and, by a rough count from the net moment, may have their d level partly filled, and no run started from a Jahn–Teller distortion that alternates from ion to ion. So r²SCAN could have missed a gap that needs such a distortion, or an order of the orbitals or charges.", "It is a half-metal, with its gap in the majority spin."]}}